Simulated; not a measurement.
{"material": "amorphous BNbO₄ on Ge", "family": "amorphous insulators on silicon, germanium and other cubic channels", "design": {"channel": "Ge", "host": "B", "guest": "Nb", "share": 0.5, "nitrogen": 0}, "what": "one periodic stack of amorphous BNbO₄ and Ge(001), with two interfaces", "formula": "Nb23B23Ge88O108", "method": "A stack is periodic, with two abrupt interfaces on Ge(001), and has no native oxide, interlayer, hydrogen or fixed charge. The insulator has just enough extra anions to take the electrons of the faces' cut bonds. The insulator was melted and quenched between the faces by the learned potential PET-MAD, with every mass set to 25 u, under restraints that keep the channel whole, its back bonds free of anions, the anions apart and the film unpolarised. Then r²SCAN relaxed it for up to about eight steps at one k-point, with the channel's inner planes held, and lined up the two sides by the potentials at their atoms. The insulator's edges are medians over 6 cells of the glass alone, which PET-MAD quenched and r²SCAN relaxed. They are from PBE0 with 1/ε∞ of exact exchange, in one snapshot of PET-MAD's zero-point and 300 K vibrations. The channel's edges are HSE06's at r²SCAN's lattice, with the valence edge raised as spin–orbit coupling raises r²SCAN's. The code is our DFT code, but for the channel's lattice and spin–orbit shift and the glass's ε∞, which are VASP's.", "check_against_measurements": {"summary": "This method failed its check, against internal photoemission from one group on 12 channels and photoemission from seven groups on silicon. Between channels, a change in the insulator's conduction edge over the channel's valence edge was 0.68 eV off (root mean square), where 0.5 was allowed and predicting no change gives 0.70. A change of insulator was 0.69 eV off for electrons, against 0.64, and 0.87 for holes, against 0.92. Without silica, both were about twice as far off as predicting no change. Against internal photoemission, the conduction edges of insulators other than silica lay 0.5 eV too low on silicon, on average, and 0.5 eV too high on germanium. Barriers for holes were 0.7 eV too high on average, and Al₂O₃'s and HfO₂'s on silicon 0.9 to 2.3 eV too high. Nine of the alloy channels weren't compared, SiGe among them. The channel's gap, which the barrier for electrons subtracts, is unchecked, as are the density, the permittivity and the bonds.", "properties": {}}, "caveats": ["The potential feels no long-range field, and it sets where the ions near the interface end up, and so the interface's dipole. Melting eight pairs again in r²SCAN moved their mean barriers by up to 0.7 eV, and the standard errors leave that out.", "A stack has a gap if r²SCAN gives it over 0.3 eV at its one k-point. The others are averaged in, and the mean is unsound if they are the majority.", "By our own rule, a cell is partly crystallised if its cations' strongest Bragg peak is over half a perfect crystal's. Glassy ones have 0.15 to 0.4 of it, and some lie between.", "The hybrid's gaps of these glasses can miss those of real films by about 2 eV either way. Silica's is 9.9 eV against a measured 8.9 (Afanas'ev and Stesmans, 2000)."], "this_stack": {"electron_barrier_ev": 1.656, "hole_barrier_ev": 3.743, "r2scan_gap_at_one_k_point_ev": 0.838}, "mean_of_all_stacks": {"electron_barrier_ev": 1.481, "hole_barrier_ev": 3.916, "percent_with_a_gap": 90.0}, "partly_crystallised": false, "strongest_bragg_peak_of_the_cations": 0.153, "mean_atom_of_the_channel_faces": {"bonds_to_insulator_anions": 2.125, "bonds_to_insulator_cations": 0.0, "bonds_along_the_face": 0.0, "share_with_under_four_bonds": 0.0}, "largest_force_left_ev_angstrom": 0.152, "quench_ps": 13.8, "structure_from_learned_potential": {"lattice_angstrom": [[11.361, 0.0, 0.0], [0.0, 11.361, 0.0], [0.0, 0.0, 35.38]], "sites_fractional": [["Ge", 0.0234, 0.0248, 0.3989], ["Ge", 0.232, 0.2337, 0.4062], ["Ge", 0.9731, 0.4851, 0.3998], ["Ge", 0.2618, 0.7689, 0.397], ["Ge", 0.4641, 0.9802, 0.4068], ["Ge", 0.7717, 0.2732, 0.3962], ["Ge", 0.5177, 0.5183, 0.3992], ["Ge", 0.7284, 0.7193, 0.4014], ["Ge", 0.1266, 0.376, 0.3643], ["Ge", 0.3706, 0.1258, 0.3639], ["Ge", 0.1255, 0.881, 0.3589], ["Ge", 0.3771, 0.6278, 0.3602], ["Ge", 0.6231, 0.3775, 0.3596], ["Ge", 0.879, 0.1274, 0.3594], ["Ge", 0.6198, 0.8772, 0.367], ["Ge", 0.8692, 0.6235, 0.3592], ["Ge", 0.0042, 0.2538, 0.3212], ["Ge", 0.252, 0.0042, 0.3205], ["Ge", 0.9988, 0.7509, 0.3217], ["Ge", 0.25, 0.4996, 0.3227], ["Ge", 0.4973, 0.2473, 0.3227], ["Ge", 0.7472, 0.9978, 0.3236], ["Ge", 0.5029, 0.7548, 0.3219], ["Ge", 0.7482, 0.4984, 0.3195], ["Ge", 0.125, 0.125, 0.281], ["Ge", 0.375, 0.375, 0.281], ["Ge", 0.125, 0.625, 0.281], ["Ge", 0.375, 0.875, 0.281], ["Ge", 0.625, 0.125, 0.281], ["Ge", 0.875, 0.375, 0.281], ["Ge", 0.625, 0.625, 0.281], ["Ge", 0.875, 0.875, 0.281], ["Ge", 0.0, 0.0, 0.2408], ["Ge", 0.25, 0.25, 0.2408], ["Ge", 0.0, 0.5, 0.2408], ["Ge", 0.25, 0.75, 0.2408], ["Ge", 0.5, 0.0, 0.2408], ["Ge", 0.75, 0.25, 0.2408], ["Ge", 0.5, 0.5, 0.2408], ["Ge", 0.75, 0.75, 0.2408], ["Ge", 0.125, 0.375, 0.2007], ["Ge", 0.375, 0.125, 0.2007], ["Ge", 0.125, 0.875, 0.2007], ["Ge", 0.375, 0.625, 0.2007], ["Ge", 0.625, 0.375, 0.2007], ["Ge", 0.875, 0.125, 0.2007], ["Ge", 0.625, 0.875, 0.2007], ["Ge", 0.875, 0.625, 0.2007], ["Ge", 0.0, 0.25, 0.1606], ["Ge", 0.25, 0.0, 0.1606], ["Ge", 0.0, 0.75, 0.1606], ["Ge", 0.25, 0.5, 0.1606], ["Ge", 0.5, 0.25, 0.1606], ["Ge", 0.75, 0.0, 0.1606], ["Ge", 0.5, 0.75, 0.1606], ["Ge", 0.75, 0.5, 0.1606], ["Ge", 0.125, 0.125, 0.1204], ["Ge", 0.375, 0.375, 0.1204], ["Ge", 0.125, 0.625, 0.1204], ["Ge", 0.375, 0.875, 0.1204], ["Ge", 0.625, 0.125, 0.1204], ["Ge", 0.875, 0.375, 0.1204], ["Ge", 0.625, 0.625, 0.1204], ["Ge", 0.875, 0.875, 0.1204], ["Ge", 0.003, 0.9983, 0.0801], ["Ge", 0.2486, 0.2555, 0.0791], ["Ge", 0.9958, 0.4983, 0.0762], ["Ge", 0.2472, 0.7518, 0.08], ["Ge", 0.4992, 0.0018, 0.0833], ["Ge", 0.7563, 0.2521, 0.0777], ["Ge", 0.4923, 0.5063, 0.0791], ["Ge", 0.7517, 0.7493, 0.0802], ["Ge", 0.1307, 0.3773, 0.0341], ["Ge", 0.3721, 0.1163, 0.0436], ["Ge", 0.1079, 0.8579, 0.0401], ["Ge", 0.3771, 0.6432, 0.0372], ["Ge", 0.6233, 0.3836, 0.0404], ["Ge", 0.8965, 0.1314, 0.0376], ["Ge", 0.6182, 0.8761, 0.0455], ["Ge", 0.8679, 0.6306, 0.0354], ["Ge", 0.0667, 0.2032, 0.9916], ["Ge", 0.2522, 0.978, 0.0075], ["Ge", 0.0045, 0.7255, 0.9868], ["Ge", 0.2314, 0.54, 0.9974], ["Ge", 0.4952, 0.2477, 0.0047], ["Ge", 0.75, 1.0, 0.0106], ["Ge", 0.4933, 0.7901, 0.9959], ["Ge", 0.693, 0.5483, 0.9999], ["O", 0.7704, 0.2731, 0.5024], ["O", 0.2792, 0.2865, 0.4504], ["B", 0.8844, 0.2642, 0.5778], ["O", 0.1129, 0.7419, 0.5711], ["Nb", 0.0039, 0.2815, 0.8926], ["O", 0.5572, 0.8724, 0.6592], ["O", 0.9031, 0.2862, 0.6927], ["Nb", 0.0587, 0.9615, 0.6525], ["O", 0.7012, 0.0836, 0.9224], ["O", 0.1377, 0.3323, 0.762], ["O", 0.5555, 0.3432, 0.8184], ["Nb", 0.3909, 0.002, 0.8292], ["O", 0.9231, 0.4244, 0.8917], ["O", 0.0737, 0.5109, 0.5152], ["O", 0.5356, 0.4956, 0.8622], ["O", 0.0049, 0.5532, 0.4436], ["O", 0.81, 0.8585, 0.5186], ["Nb", 0.9271, 0.2369, 0.7932], ["O", 0.4294, 0.3749, 0.922], ["O", 0.7448, 0.1199, 0.6634], ["B", 0.8237, 0.0893, 0.9152], ["O", 0.8626, 0.1842, 0.8968], ["Nb", 0.1122, 0.3969, 0.5517], ["O", 0.2635, 0.8832, 0.8379], ["O", 0.5524, 0.2222, 0.9461], ["B", 0.929, 0.7163, 0.8325], ["O", 0.4761, 0.1504, 0.8267], ["O", 0.2599, 0.3736, 0.5239], ["O", 0.1383, 0.489, 0.5919], ["B", 0.5588, 0.3796, 0.8547], ["O", 0.0359, 0.2531, 0.9445], ["O", 0.3643, 0.8655, 0.4184], ["Nb", 0.8195, 0.9122, 0.4643], ["O", 0.7616, 0.9087, 0.6533], ["O", 0.3595, 0.8885, 0.9851], ["O", 0.1163, 0.4606, 0.8299], ["O", 0.4728, 0.9244, 0.7951], ["O", 0.6082, 0.3472, 0.6216], ["O", 0.8563, 0.1634, 0.5562], ["O", 0.7854, 0.1889, 0.7981], ["O", 0.9213, 0.4032, 0.7832], ["B", 0.669, 0.8326, 0.6536], ["O", 0.1395, 0.212, 0.5583], ["Nb", 0.0689, 0.2496, 0.7099], ["B", 0.7639, 0.1968, 0.4721], ["O", 0.1043, 0.5902, 0.6682], ["O", 0.6261, 0.6142, 0.4188], ["B", 0.9043, 0.9155, 0.952], ["B", 0.6407, 0.1351, 0.9505], ["O", 0.6515, 0.7429, 0.7675], ["Nb", 0.199, 0.0692, 0.5699], ["O", 0.8419, 0.2749, 0.6128], ["O", 0.0853, 0.7602, 0.5055], ["O", 0.38, 0.256, 0.6603], ["B", 0.7373, 0.7489, 0.8682], ["O", 0.284, 0.0884, 0.6157], ["O", 0.483, 0.8678, 0.7218], ["O", 0.4492, 0.4444, 0.4357], ["B", 0.3599, 0.5985, 0.6434], ["B", 0.8195, 0.1761, 0.5211], ["O", 0.9946, 0.1589, 0.7499], ["Nb", 0.4649, 0.0991, 0.5031], ["O", 0.1252, 0.1252, 0.4192], ["O", 0.381, 0.3426, 0.9871], ["O", 0.2903, 0.6292, 0.8676], ["O", 0.9585, 0.9606, 0.4394], ["O", 0.3363, 0.0698, 0.5356], ["O", 0.5937, 0.655, 0.9834], ["Nb", 0.5663, 0.8558, 0.9039], ["O", 0.174, 0.7173, 0.4338], ["O", 0.7582, 0.6316, 0.8873], ["O", 0.4609, 0.0492, 0.4517], ["O", 0.8097, 0.7581, 0.4427], ["O", 0.9987, 0.8417, 0.9524], ["O", 0.0072, 0.2206, 0.8408], ["B", 0.4154, 0.581, 0.7092], ["O", 0.8201, 0.0961, 0.4897], ["O", 0.9376, 0.6105, 0.6118], ["Nb", 0.5042, 0.7694, 0.7655], ["O", 0.1719, 0.6594, 0.7929], ["O", 0.9191, 0.0122, 0.6768], ["Nb", 0.1098, 0.6548, 0.6181], ["Nb", 0.1161, 0.625, 0.4756], ["B", 0.6286, 0.4005, 0.5873], ["B", 0.0923, 0.5158, 0.6974], ["B", 0.4914, 0.9188, 0.6878], ["O", 0.436, 0.4621, 0.7051], ["O", 0.8164, 0.9006, 0.9783], ["O", 0.5599, 0.8713, 0.9559], ["B", 0.522, 0.3022, 0.9168], ["O", 0.6094, 0.7441, 0.8558], ["O", 0.7328, 0.4721, 0.9557], ["O", 0.5839, 0.3039, 0.8844], ["O", 0.4842, 0.4672, 0.5129], ["O", 0.6282, 0.3164, 0.6902], ["O", 0.0653, 0.019, 0.6043], ["O", 0.7155, 0.2076, 0.4382], ["B", 0.365, 0.4016, 0.9539], ["O", 0.7818, 0.4744, 0.6549], ["O", 0.931, 0.6239, 0.949], ["O", 0.286, 0.49, 0.9525], ["O", 0.9037, 0.0083, 0.9271], ["O", 0.2472, 0.1815, 0.7219], ["O", 0.3714, 0.6439, 0.6793], ["O", 0.4374, 0.6332, 0.7422], ["O", 0.4727, 0.9663, 0.8767], ["B", 0.1157, 0.8131, 0.5402], ["B", 0.5287, 0.3637, 0.525], ["O", 0.6521, 0.1098, 0.9877], ["B", 0.187, 0.374, 0.845], ["O", 0.5911, 0.3392, 0.5561], ["O", 0.0528, 0.8029, 0.6419], ["O", 0.1128, 0.3987, 0.6909], ["Nb", 0.197, 0.7302, 0.8375], ["O", 0.8242, 0.7648, 0.8403], ["O", 0.0587, 0.553, 0.7327], ["O", 0.9397, 0.6328, 0.8042], ["Nb", 0.7705, 0.2916, 0.6623], ["O", 0.4299, 0.0223, 0.6811], ["O", 0.2042, 0.9607, 0.6781], ["O", 0.6986, 0.9646, 0.4402], ["O", 0.7306, 0.8424, 0.8966], ["O", 0.4226, 0.7035, 0.8134], ["Nb", 0.3538, 0.4111, 0.4809], ["O", 0.2789, 0.6526, 0.6206], ["O", 0.1387, 0.6514, 0.9796], ["O", 0.4601, 0.7264, 0.9071], ["O", 0.4862, 0.2701, 0.5019], ["O", 0.171, 0.0906, 0.9802], ["O", 0.2639, 0.0905, 0.8], ["O", 0.1112, 0.1591, 0.6678], ["O", 0.9524, 0.3475, 0.5612], ["O", 0.1617, 0.3356, 0.881], ["Nb", 0.2709, 0.2351, 0.7759], ["Nb", 0.4896, 0.3725, 0.6637], ["O", 0.4261, 0.5026, 0.6327], ["O", 0.2727, 0.3249, 0.8235], ["O", 0.765, 0.7281, 0.5739], ["B", 0.7866, 0.7932, 0.5469], ["B", 0.803, 0.0164, 0.6649], ["O", 0.1468, 0.9284, 0.5412], ["Nb", 0.4624, 0.6432, 0.86], ["Nb", 0.0429, 0.5187, 0.7848], ["B", 0.4939, 0.2481, 0.8055], ["O", 0.6898, 0.5029, 0.5846], ["O", 0.8737, 0.3746, 0.4157], ["O", 0.6915, 0.7157, 0.6465], ["O", 0.4354, 0.2611, 0.7712], ["Nb", 0.836, 0.538, 0.9201], ["O", 0.2657, 0.55, 0.4744], ["O", 0.0341, 0.7449, 0.8512], ["Nb", 0.7793, 0.5956, 0.6206], ["Nb", 0.2928, 0.1064, 0.671], ["O", 0.5894, 0.0405, 0.5228]]}, "structure_after_r2scan": {"lattice_angstrom": [[11.361, 0.0, 0.0], [0.0, 11.361, 0.0], [0.0, 0.0, 35.38]], "sites_fractional": [["Ge", 0.0273, 0.0222, 0.3986], ["Ge", 0.233, 0.2289, 0.4034], ["Ge", 0.9717, 0.4808, 0.3988], ["Ge", 0.2626, 0.766, 0.3972], ["Ge", 0.4649, 0.9754, 0.4043], ["Ge", 0.7709, 0.2715, 0.3963], ["Ge", 0.5211, 0.518, 0.3977], ["Ge", 0.7282, 0.718, 0.4], ["Ge", 0.1271, 0.3751, 0.3642], ["Ge", 0.3721, 0.1225, 0.3628], ["Ge", 0.1266, 0.8778, 0.359], ["Ge", 0.3763, 0.6255, 0.3604], ["Ge", 0.6247, 0.3756, 0.3592], ["Ge", 0.878, 0.1236, 0.3609], ["Ge", 0.6219, 0.8764, 0.3669], ["Ge", 0.8702, 0.622, 0.359], ["Ge", 0.0024, 0.2519, 0.3214], ["Ge", 0.2512, 0.0021, 0.3199], ["Ge", 0.9989, 0.7501, 0.321], ["Ge", 0.2496, 0.4987, 0.3219], ["Ge", 0.4977, 0.2468, 0.3216], ["Ge", 0.747, 0.9971, 0.323], ["Ge", 0.5025, 0.754, 0.3218], ["Ge", 0.7486, 0.498, 0.3189], ["Ge", 0.125, 0.125, 0.281], ["Ge", 0.375, 0.375, 0.281], ["Ge", 0.125, 0.625, 0.281], ["Ge", 0.375, 0.875, 0.281], ["Ge", 0.625, 0.125, 0.281], ["Ge", 0.875, 0.375, 0.281], ["Ge", 0.625, 0.625, 0.281], ["Ge", 0.875, 0.875, 0.281], ["Ge", 0.0, 0.0, 0.2408], ["Ge", 0.25, 0.25, 0.2408], ["Ge", 0.0, 0.5, 0.2408], ["Ge", 0.25, 0.75, 0.2408], ["Ge", 0.5, 0.0, 0.2408], ["Ge", 0.75, 0.25, 0.2408], ["Ge", 0.5, 0.5, 0.2408], ["Ge", 0.75, 0.75, 0.2408], ["Ge", 0.125, 0.375, 0.2007], ["Ge", 0.375, 0.125, 0.2007], ["Ge", 0.125, 0.875, 0.2007], ["Ge", 0.375, 0.625, 0.2007], ["Ge", 0.625, 0.375, 0.2007], ["Ge", 0.875, 0.125, 0.2007], ["Ge", 0.625, 0.875, 0.2007], ["Ge", 0.875, 0.625, 0.2007], ["Ge", 0.0, 0.25, 0.1606], ["Ge", 0.25, 0.0, 0.1606], ["Ge", 0.0, 0.75, 0.1606], ["Ge", 0.25, 0.5, 0.1606], ["Ge", 0.5, 0.25, 0.1606], ["Ge", 0.75, 0.0, 0.1606], ["Ge", 0.5, 0.75, 0.1606], ["Ge", 0.75, 0.5, 0.1606], ["Ge", 0.125, 0.125, 0.1204], ["Ge", 0.375, 0.375, 0.1204], ["Ge", 0.125, 0.625, 0.1204], ["Ge", 0.375, 0.875, 0.1204], ["Ge", 0.625, 0.125, 0.1204], ["Ge", 0.875, 0.375, 0.1204], ["Ge", 0.625, 0.625, 0.1204], ["Ge", 0.875, 0.875, 0.1204], ["Ge", 0.0043, 0.997, 0.0805], ["Ge", 0.2495, 0.2549, 0.0793], ["Ge", 0.9965, 0.4946, 0.0766], ["Ge", 0.2485, 0.7498, 0.0801], ["Ge", 0.4999, 0.0005, 0.0837], ["Ge", 0.7585, 0.2496, 0.0781], ["Ge", 0.4957, 0.5028, 0.0795], ["Ge", 0.7519, 0.7478, 0.0808], ["Ge", 0.1309, 0.374, 0.0335], ["Ge", 0.3716, 0.1136, 0.0441], ["Ge", 0.109, 0.8569, 0.0402], ["Ge", 0.3807, 0.6386, 0.038], ["Ge", 0.6254, 0.3768, 0.0405], ["Ge", 0.8972, 0.128, 0.0374], ["Ge", 0.6155, 0.8709, 0.0457], ["Ge", 0.8668, 0.6248, 0.0367], ["Ge", 0.0654, 0.1992, 0.9918], ["Ge", 0.2536, 0.9762, 0.0084], ["Ge", 0.0092, 0.7128, 0.9911], ["Ge", 0.2369, 0.5356, 0.9992], ["Ge", 0.4919, 0.2454, 0.0062], ["Ge", 0.7494, 0.9954, 0.0135], ["Ge", 0.493, 0.7835, 0.9962], ["Ge", 0.6957, 0.5397, 0.0013], ["O", 0.7654, 0.2658, 0.5045], ["O", 0.2896, 0.2773, 0.4472], ["B", 0.8964, 0.2444, 0.5753], ["O", 0.1414, 0.7238, 0.5709], ["Nb", 0.0019, 0.2645, 0.8917], ["O", 0.5744, 0.8497, 0.6533], ["O", 0.921, 0.2673, 0.6912], ["Nb", 0.0745, 0.9342, 0.6521], ["O", 0.7011, 0.0791, 0.9245], ["O", 0.1463, 0.2995, 0.7612], ["O", 0.5615, 0.3224, 0.8183], ["Nb", 0.4174, 0.9713, 0.8244], ["O", 0.9198, 0.4071, 0.8908], ["O", 0.0783, 0.498, 0.5142], ["O", 0.5815, 0.4689, 0.8642], ["O", 0.0022, 0.5517, 0.4427], ["O", 0.8038, 0.856, 0.5153], ["Nb", 0.9324, 0.2166, 0.7908], ["O", 0.4284, 0.3659, 0.9225], ["O", 0.7634, 0.0993, 0.6613], ["B", 0.823, 0.0746, 0.9175], ["O", 0.8667, 0.1611, 0.8959], ["Nb", 0.121, 0.3813, 0.5485], ["O", 0.3015, 0.8371, 0.8303], ["O", 0.546, 0.2106, 0.9482], ["B", 0.9588, 0.6946, 0.834], ["O", 0.4997, 0.1208, 0.8202], ["O", 0.2628, 0.356, 0.5207], ["O", 0.1546, 0.4696, 0.5895], ["B", 0.5709, 0.3522, 0.8551], ["O", 0.0312, 0.2453, 0.9444], ["O", 0.3667, 0.862, 0.4179], ["Nb", 0.8237, 0.9137, 0.4606], ["O", 0.7787, 0.8893, 0.648], ["O", 0.3632, 0.8878, 0.9865], ["O", 0.1312, 0.4404, 0.8264], ["O", 0.5099, 0.8912, 0.7937], ["O", 0.6229, 0.3229, 0.622], ["O", 0.8613, 0.1462, 0.5538], ["O", 0.7899, 0.1717, 0.7956], ["O", 0.9294, 0.3842, 0.782], ["B", 0.6873, 0.8115, 0.6473], ["O", 0.1509, 0.1905, 0.5584], ["Nb", 0.0841, 0.2207, 0.7091], ["B", 0.7592, 0.1986, 0.472], ["O", 0.1033, 0.5554, 0.6649], ["O", 0.6257, 0.6152, 0.4181], ["B", 0.8948, 0.8991, 0.9556], ["B", 0.6373, 0.1255, 0.9526], ["O", 0.7273, 0.7566, 0.7694], ["Nb", 0.214, 0.0503, 0.5692], ["O", 0.8624, 0.252, 0.6116], ["O", 0.0872, 0.7453, 0.5072], ["O", 0.4006, 0.2291, 0.6667], ["B", 0.7709, 0.7445, 0.8723], ["O", 0.302, 0.0697, 0.6158], ["O", 0.561, 0.8696, 0.7196], ["O", 0.4586, 0.4452, 0.436], ["B", 0.3773, 0.5731, 0.6463], ["B", 0.8193, 0.1656, 0.5196], ["O", 0.9993, 0.1347, 0.7479], ["Nb", 0.4727, 0.0884, 0.5011], ["O", 0.1263, 0.1245, 0.4189], ["O", 0.3808, 0.3406, 0.988], ["O", 0.3352, 0.5854, 0.8527], ["O", 0.9705, 0.9527, 0.4399], ["O", 0.3514, 0.0507, 0.5357], ["O", 0.5904, 0.641, 0.9866], ["Nb", 0.5765, 0.8343, 0.9007], ["O", 0.1782, 0.7158, 0.4353], ["O", 0.7986, 0.6448, 0.8986], ["O", 0.4719, 0.0414, 0.4498], ["O", 0.8064, 0.7583, 0.4417], ["O", 0.9827, 0.8179, 0.9542], ["O", 0.006, 0.2055, 0.8394], ["B", 0.4764, 0.5672, 0.7061], ["O", 0.8221, 0.0957, 0.4861], ["O", 0.9533, 0.5899, 0.6056], ["Nb", 0.5809, 0.7578, 0.7605], ["O", 0.1895, 0.6319, 0.7863], ["O", 0.9339, 0.9868, 0.6758], ["Nb", 0.1245, 0.6296, 0.6162], ["Nb", 0.1166, 0.6159, 0.4743], ["B", 0.6334, 0.3765, 0.5871], ["B", 0.1006, 0.4838, 0.6947], ["B", 0.5275, 0.9019, 0.6847], ["O", 0.4727, 0.4456, 0.7068], ["O", 0.8076, 0.8877, 0.9821], ["O", 0.5562, 0.8445, 0.9524], ["B", 0.5139, 0.2846, 0.9175], ["O", 0.6478, 0.7165, 0.858], ["O", 0.7381, 0.4662, 0.957], ["O", 0.569, 0.2707, 0.8842], ["O", 0.4817, 0.4544, 0.5139], ["O", 0.6531, 0.2961, 0.6905], ["O", 0.0842, 0.9928, 0.6044], ["O", 0.707, 0.219, 0.4394], ["B", 0.3663, 0.3986, 0.9544], ["O", 0.8009, 0.4561, 0.6507], ["O", 0.9626, 0.5794, 0.9574], ["O", 0.29, 0.4896, 0.9534], ["O", 0.9007, 0.9965, 0.9326], ["O", 0.2571, 0.1479, 0.7226], ["O", 0.4047, 0.6242, 0.6806], ["O", 0.5517, 0.6251, 0.7284], ["O", 0.4858, 0.9476, 0.8742], ["B", 0.13, 0.7965, 0.5404], ["B", 0.5233, 0.3498, 0.5256], ["O", 0.6484, 0.1006, 0.9897], ["B", 0.1902, 0.3482, 0.8438], ["O", 0.5779, 0.3201, 0.5579], ["O", 0.067, 0.7756, 0.6417], ["O", 0.134, 0.3686, 0.6903], ["Nb", 0.2255, 0.6914, 0.8316], ["O", 0.862, 0.7519, 0.8455], ["O", 0.0628, 0.5213, 0.7298], ["O", 0.9566, 0.6157, 0.8039], ["Nb", 0.79, 0.2705, 0.6603], ["O", 0.4456, 0.9911, 0.68], ["O", 0.221, 0.932, 0.6775], ["O", 0.7197, 0.9744, 0.4306], ["O", 0.7428, 0.8488, 0.8945], ["O", 0.5028, 0.6566, 0.8023], ["Nb", 0.3592, 0.4013, 0.4777], ["O", 0.2908, 0.6261, 0.6255], ["O", 0.1553, 0.6613, 0.9859], ["O", 0.4679, 0.7084, 0.8958], ["O", 0.4866, 0.2591, 0.5006], ["O", 0.1698, 0.0873, 0.981], ["O", 0.2848, 0.0543, 0.798], ["O", 0.1288, 0.1302, 0.667], ["O", 0.9618, 0.3283, 0.5584], ["O", 0.1593, 0.3198, 0.8803], ["Nb", 0.2806, 0.2035, 0.7755], ["Nb", 0.5096, 0.3471, 0.6656], ["O", 0.4378, 0.4737, 0.635], ["O", 0.2717, 0.2856, 0.8242], ["O", 0.7783, 0.7035, 0.566], ["B", 0.7907, 0.7782, 0.5409], ["B", 0.8201, 0.9945, 0.6618], ["O", 0.1594, 0.9126, 0.5403], ["Nb", 0.5066, 0.6135, 0.8518], ["Nb", 0.051, 0.4975, 0.7823], ["B", 0.5053, 0.2269, 0.8031], ["O", 0.7005, 0.4744, 0.5819], ["O", 0.8753, 0.3701, 0.4158], ["O", 0.7106, 0.695, 0.6399], ["O", 0.4403, 0.2466, 0.7702], ["Nb", 0.8561, 0.5226, 0.9249], ["O", 0.2619, 0.5337, 0.4711], ["O", 0.0691, 0.7115, 0.8508], ["Nb", 0.7953, 0.5717, 0.6149], ["Nb", 0.3094, 0.0776, 0.67], ["O", 0.6034, 0.0394, 0.5195]]}, "definitions": "The barrier for holes is the channel's valence edge less the insulator's, and that for electrons is the insulator's conduction edge less the channel's. By our own rule, the glass's valence edge passes over one filled level for every 20 anions, which in oxides usually puts it 0.2 to 0.7 eV under the highest, and with nitrogen can put it further. Its conduction edge passes over up to as many empty levels that are spread over fewer than ten atoms.", "run_times": ["r²SCAN and HSE06 on the channel's crystal in our DFT code (8 atoms): 44 s on 16 vCPUs (Intel Xeon).", "melt, quench and vibrations of the glass with PET-MAD, 6 runs (108 atoms): 1,906 to 2,306 s each on 4 vCPUs (AMD EPYC).", "r²SCAN relaxation of the glass in our DFT code, 6 runs (108 atoms): 277 to 721 s each on 16 vCPUs (AMD EPYC, Intel Xeon).", "levels of the glass in our DFT code, once with HSE06 and twice with dielectric-dependent PBE0, 6 runs (108 atoms): 418 to 646 s each on 16 vCPUs (AMD EPYC, Intel Xeon).", "melt and quench of the insulator on the channel with PET-MAD, 10 runs (242 atoms): 735 to 2,216 s each on 16 vCPUs (AMD EPYC, Intel Xeon).", "r²SCAN relaxation of the stack in our DFT code, 10 runs (242 atoms): 326 to 765 s each on 16 vCPUs (Intel Xeon)."]}